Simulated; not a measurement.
{"step": "SiClN(CH3)2* → SiN(CH3)2* + Cl*", "face": "HfSi(210)", "about": "Part of a network of reactions for the thermal atomic layer deposition of HfSi on itself. The slab was cut from the crystal at rev-vdW-DF2's lattice (a = 6.878, b = 3.778, c = 5.234 Å), and is 6.0 Å thick, with its lowest 42% of atoms held and Si outermost. In rev-vdW-DF2 it had the lowest surface energy of 39 endings of 9 low-index faces that aren't polar, each in its smallest cell, at chemical potentials midway between those of the film's equilibria with its two neighbouring solids. In rev-vdW-DF2's tests of this slab with Cl, CO and an adatom, a finer k-mesh than the energies' moved an energy of adsorption by up to 0.004 eV (0.2%), a wider cell (where the site was the same) by 0.009 eV (0.5%), and more held layers by 0.07 eV (4.1%), where the percentages are of those energies' mean size.", "method": "Plane-wave PAW DFT in our DFT code. rev-vdW-DF2 made the structures and vibrations, from starts that learned potentials proposed, and r²SCAN+rVV10, optB88-vdW and RPBE are single points on those structures. optB88-vdW is close kin to rev-vdW-DF2, so their agreement shows little, and RPBE has no dispersion, so it binds large fragments too weakly. A star marks what is adsorbed. Each fragment is alone in its cell on a clean face, where a film that grows is crowded and rough. Energies are electronic, with no zero-point energy unless they say so. The slab is Hf24Si24, with its lowest 20 atoms held, in a cell of 1.07 nm² by 25 Å, with a dipole correction. Its k-mesh is 2×2 shifted for structures and 3×3 for energies, which are extrapolated from a Gaussian smearing of 0.2 eV. Each energy had a search for lower electronic states. rev-vdW-DF2's also tested for a magnet, and the other methods have spin only where it found one. Wavenumbers are with the slab held still, so by the reduced mass the stretch of a bond to one of its atoms is too low, by up to about half where that atom is much the lighter. Reactants and products are each at their lowest found, and apart, from runs that aren't among those timed here. Atoms count as bonded within 1.22 times the sum of their covalent radii plus 0.1 Å, and hollows of different stacking aren't told apart.", "search": "The learned potential PET-MAD began 18 scans and 40 guesses with the bonds half made, and refined the lowest, which it also tried at 24 other places. Another learned potential climbed from 32 copies of the lowest tops. DFT tried 4 of the lowest paths, and a lower one may exist. Moves between sites and conformers are taken to be faster than the step. One calculator jumped between all these structures, which is the likely cause of any warning on its trajectory's energy.", "known_errors": ["Against 15 barriers of small molecules on Ru, Rh, Ir and NiAl, derived from measurements (three are those of functionals that match molecular beams, one of them RPBE), the mean absolute error was 0.41 eV (46% of the mean size) in rev-vdW-DF2, 0.50 (55%) in r²SCAN+rVV10, 0.35 (39%) in optB88-vdW and 0.16 (18%) in RPBE. On average rev-vdW-DF2 put the 7 from the gas 0.56 eV (77%) too low, the 5 splittings on the surface 0.29 eV (31%) too low and the 3 recombinations 0.28 eV (22%) too high. In rev-vdW-DF2, 29 differences between them of over 0.2 eV (0.87 on average) were 58% off, and 86% had the right sign. So rev-vdW-DF2 missed our pass mark (0.2 eV and 25%, with differences under 50% off and 85% right in sign). RPBE met it. Trends between faces are barely tested. No measured case had a halogen, a precursor or a large ligand, or was on Mo or a silicide.", "A random 162 steps were searched again on PET-MAD alone, about three times as hard and from another seed. In rev-vdW-DF2 its top was over 0.1 eV lower (about 14% of a typical barrier) in 24, and that much higher in 11. Only 10 of the lower ones were converged saddles that lead to the products, and those were at most 0.5 eV lower.", "As a test of the program alone, VASP made r²SCAN+rVV10 single points on the same structures for 1099 steps of smaller fragments without spin. Its barriers differed from our DFT code's by a mean 0.004 eV (0.6% of their mean size), and by at most 0.03."], "outcome": "The top is a saddle that was converged on DFT's forces, with a negative curvature along its mode. DFT relaxations from its two sides gave the structures before and after it. Those could stop at 0.05 eV/Å, so either may be a shelf and no true minimum.", "top_above_the_reactants_eV": {"rev-vdW-DF2": 0.07, "r²SCAN+rVV10": 0.2, "optB88-vdW": 0.07, "RPBE": 0.26, "range": "0.19 eV, 127% of their mean size (0.13 eV without RPBE)"}, "reaction_energy_eV": {"rev-vdW-DF2": -0.32, "r²SCAN+rVV10": -0.26, "optB88-vdW": -0.37, "RPBE": -0.26, "range": "0.11 eV, 36% of their mean size (0.11 eV without RPBE)", "signs": "agree"}, "rates": {"about": "By transition-state theory, at kT/h over the highest in free energy of the top and the two sides, with no tunnelling, diffusion or count of equivalent paths. Where two fragments meet, a constant is per site, and is to be multiplied by both coverages. The adsorbate's atoms vibrate harmonically on a rigid slab, with imaginary modes and those under 50 cm⁻¹ raised to that, which understates the entropy of what is loosely bound.", "°C": [200, 300, 400], "forward": {"rev-vdW-DF2_zero_point_change_to_the_top_eV": -0.03, "rev-vdW-DF2_prefactor_over_the_top_at_300_°C_per_s": "4.2e+12", "log10_rate_constant_per_s": {"rev-vdW-DF2": [12.2, 12.3, 12.4], "r²SCAN+rVV10": [10.7, 11.1, 11.4], "optB88-vdW": [12.2, 12.3, 12.4], "RPBE": [10.1, 10.6, 10.9], "range": [2.1, 1.7, 1.5], "range_without_RPBE": [1.5, 1.2, 1.0]}}, "backward": {"rev-vdW-DF2_zero_point_change_to_the_top_eV": -0.01, "rev-vdW-DF2_prefactor_over_the_top_at_300_°C_per_s": "2.8e+12", "log10_rate_constant_per_s": {"rev-vdW-DF2": [8.4, 9.1, 9.6], "r²SCAN+rVV10": [7.6, 8.5, 9.1], "optB88-vdW": [7.9, 8.7, 9.3], "RPBE": [7.0, 8.0, 8.6], "range": [1.4, 1.1, 1.0], "range_without_RPBE": [0.8, 0.6, 0.5]}}}, "in_rev-vdW-DF2": {"apart": {"SiClN(CH3)2*": "N to 1 Hf; Si to 2 Hf and 1 Si", "SiN(CH3)2*": "N to 1 Hf; Si to 2 Hf and 1 Si", "Cl*": "Cl to 1 Hf"}, "along_the_path": {"before": {"eV_against_the_top_on_the_structures_mesh": -0.06, "parting_Si10–Cl11_Å": 2.29, "bonded": "N to 1 Hf; Si to 3 Hf and 1 Si; Cl to 1 Hf"}, "top": {"eV_against_the_top_on_the_structures_mesh": 0.0, "parting_Si10–Cl11_Å": 2.73, "bonded": "N to 1 Hf; Si to 2 Hf and 1 Si; Cl to 1 Hf"}, "after": {"eV_against_the_top_on_the_structures_mesh": -0.52, "parting_Si10–Cl11_Å": 4.56, "bonded": "N to 1 Hf; Si to 2 Hf and 1 Si; Cl to 1 Hf"}}, "at_the_top": {"bonds_to_the_slab_Å": {"N5–Hf(s)": [2.4], "Si10–Hf(s)": [2.55, 2.94], "Si10–Si(s)": [2.85], "Cl11–Hf(s)": [2.53]}, "own_bonds_Å": {"C1–N5": 1.49, "N5–C6": 1.49, "N5–Si10": 1.85}, "bader_charge_e": -0.79, "bader_charges_e": {"C1": 0.27, "N5": -1.41, "C6": 0.29, "Si10": 0.61, "Cl11": -0.66}, "work_function_eV": {"clean": 4.4, "with_it": 4.06}, "d_band_centre_of_the_bonded_atoms_when_clean_eV": 1.4, "largest_move_of_a_slab_atom_Å": 0.25, "wavenumbers_cm-1": "89i 64 94 94 135 163 183 209 221 234 270 299 345 419 560 885 1001 1075 1086 1130 1202 1382 1408 1425 1425 1442 1445 2907 2908 2974 2982 3007 3019", "structure_Å": "C1 0.00 0.00 2.95; H2 0.80 0.67 2.61; H3 -0.94 0.58 3.00; H4 0.25 -0.38 3.95; N5 -0.19 -1.13 1.99; C6 -1.17 -2.07 2.59; H7 -2.13 -1.55 2.73; H8 -0.80 -2.44 3.56; H9 -1.32 -2.93 1.92; Si10 1.43 -1.83 1.42; Cl11 1.47 -4.43 2.25; Hf(s) -0.49 -0.37 -0.26; Si(s) 0.07 -2.92 -0.83; Hf(s) 2.54 -1.70 -0.87; Hf(s) 1.87 -4.95 -0.20"}}, "run_times": ["a search for a fragment's poses with the learned potential PET-MAD (59 atoms): 379 s on 16 vCPUs (Intel Xeon).", "a search for a step's saddles with the learned potential PET-MAD (59 atoms): 621 s on 16 vCPUs (AMD EPYC).", "rev-vdW-DF2 search for a saddle and its ends in our DFT code, with the learned potential PET-MAD choosing the steps, 2 runs (59 atoms): 795 to 953 s each on 16 vCPUs (AMD EPYC, Intel Xeon).", "rev-vdW-DF2 relaxation of a slab in our DFT code (48 atoms): 69 s on 16 vCPUs (Intel Xeon).", "rev-vdW-DF2 single point on a slab in our DFT code, with a search for lower electronic states, 3 runs (48 to 59 atoms): 46 to 398 s each on 16 vCPUs (AMD EPYC, Intel Xeon).", "r²SCAN+rVV10 single point on a slab in our DFT code, with a search for lower electronic states, 2 runs (48 to 59 atoms): 94 to 202 s each on 16 vCPUs (AMD EPYC, Intel Xeon).", "optB88-vdW single point on a slab in our DFT code, with a search for lower electronic states, 2 runs (48 to 59 atoms): 55 to 153 s each on 16 vCPUs (Intel Xeon).", "RPBE single point on a slab in our DFT code, with a search for lower electronic states, 2 runs (48 to 59 atoms): 33 to 79 s each on 16 vCPUs (AMD EPYC, Intel Xeon).", "searches for saddles and their ends with a learned potential, and not DFT (59 atoms): 33 s on one shared H100.", "rev-vdW-DF2 force constants of an adsorbate by finite differences in our DFT code, 2 runs (59 atoms): 475 to 563 s each on 16 vCPUs (AMD EPYC)."]}